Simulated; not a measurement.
{"material": "amorphous Si₄₄Ge₁₆Se₂₆Te₁₄", "nominal_atomic_percent": {"Ge": 16.0, "Se": 26.0, "Si": 44.0, "Te": 14.0}, "how_its_cells_were_made": "A learned potential (a NEP) cooled 6 melts of about 100 atoms (starting temperature 1200 K) at 0.7 K/ps, under 0.3 GPa, and another, PET-MAD, annealed them. VASP, in r²SCAN+rVV10 without spin, then relaxed each glass's atoms and volume at 0 K. The melts were cooled under a load, which was chosen to bring six trial glasses near their measured densities. So fast a quench leaves more disorder than a real glass has, and the composition may really crystallise or unmix.", "cell": "Number 2 of 6. One cell's values scatter about the glass's.", "atoms_in_the_cell": {"Ge": 16, "Se": 26, "Si": 44, "Te": 14}, "structure": {"method": "A learned potential's quench, last relaxed in r²SCAN+rVV10 by our DFT code.", "cubic_cell_side_angstrom": 13.908, "positions_angstrom": {"Ge": [[7.8, 1.07, 8.77], [0.96, 1.42, 12.16], [2.59, 7.03, 6.82], [1.03, 9.26, 7.51], [11.35, 6.48, 3.67], [3.32, 2.35, 2.84], [11.83, 1.56, 9.54], [4.84, 3.63, 1.3], [2.61, 5.65, 10.38], [6.3, 5.66, 6.01], [0.4, 3.45, 7.15], [1.96, 3.64, 9.01], [12.74, 11.16, 3.51], [1.41, 3.39, 13.6], [7.61, 13.69, 4.97], [13.52, 3.35, 3.42]], "Se": [[13.57, 11.16, 6.66], [13.24, 7.65, 8.48], [3.36, 0.03, 9.25], [11.43, 0.64, 13.29], [7.95, 2.47, 12.22], [11.8, 2.11, 4.51], [13.76, 6.36, 1.3], [10.49, 12.98, 6.96], [3.58, 7.07, 1.89], [9.75, 5.76, 5.32], [11.84, 9.58, 11.37], [2.88, 10.36, 13.2], [0.36, 12.95, 12.12], [4.2, 3.24, 7.88], [10.21, 9.13, 6.24], [0.59, 12.95, 3.74], [3.63, 7.26, 9.02], [10.67, 12.64, 3.34], [1.27, 10.5, 9.85], [2.91, 10.53, 3.01], [2.9, 4.39, 4.47], [0.52, 1.12, 6.61], [7.99, 10.54, 8.52], [8.06, 7.08, 8.93], [5.51, 12.74, 4.02], [10.11, 12.57, 10.77]], "Si": [[0.61, 4.68, 5.1], [3.81, 3.2, 13.14], [10.14, 10.83, 7.79], [10.25, 1.81, 1.0], [6.44, 1.83, 10.56], [6.31, 12.22, 11.22], [8.07, 1.22, 0.31], [5.91, 12.18, 13.58], [1.1, 2.26, 1.87], [9.99, 0.1, 8.98], [5.7, 3.92, 9.67], [11.7, 4.28, 12.56], [8.16, 8.67, 7.22], [0.33, 12.49, 0.45], [1.67, 1.4, 9.93], [7.19, 5.08, 8.17], [5.97, 6.38, 12.66], [10.62, 4.13, 0.75], [9.18, 6.05, 0.93], [13.73, 0.26, 1.96], [13.83, 0.44, 8.74], [7.32, 6.31, 2.37], [5.92, 8.74, 12.23], [6.37, 8.04, 5.77], [4.05, 5.1, 6.37], [4.55, 4.81, 11.55], [13.68, 8.74, 10.35], [2.5, 11.79, 1.05], [11.51, 11.12, 9.68], [11.51, 0.72, 2.7], [4.8, 0.14, 11.07], [4.14, 13.43, 0.66], [5.04, 10.03, 0.01], [5.4, 5.94, 1.07], [4.96, 0.49, 2.62], [12.4, 2.1, 11.82], [13.54, 11.94, 8.79], [13.78, 5.25, 13.22], [6.53, 2.03, 1.84], [7.8, 5.06, 4.29], [3.43, 0.92, 12.83], [12.26, 4.88, 2.21], [8.41, 6.55, 12.69], [4.52, 9.15, 2.11]], "Te": [[8.79, 3.22, 7.57], [12.23, 3.97, 8.59], [6.21, 13.75, 7.15], [6.93, 8.76, 3.28], [12.81, 10.53, 0.83], [13.58, 7.05, 5.01], [10.21, 5.68, 11.07], [8.41, 9.07, 12.59], [5.04, 10.11, 10.31], [1.16, 7.2, 12.05], [10.43, 8.1, 1.82], [8.0, 2.56, 3.87], [8.2, 12.64, 0.65], [4.17, 9.11, 6.1]]}}, "density": {"method": "The volume that VASP's r²SCAN+rVV10 gave after the learned potential's quench.", "known_error": "It was about 4% under the measured density in 32 chalcogenide glasses and films.", "g_per_cm3": 3.85}, "thermal_conductivity": {"method": "Calculated by the harmonic theory of Allen and Feldman, in r²SCAN+rVV10 without spin, by our plane-wave PAW DFT code. That relaxed the cell's atoms again at its volume, to 0.003 eV/Å, and found its force constants by perturbation theory, at 300 eV and Γ. They were interpolated to 4×4×4 wavevectors. The long-ranged forces of the Born charges are left out in this cell, where the filled and empty levels at that k-point, which may be a defect's, lie within 0.5 eV, and the levels there are smeared by 0.05 eV. A mode's diffusivity sums its couplings to the others by the heat flux, and we gave that sum's delta function a Gaussian's standard deviation of 0.58 meV, which is four spacings of the lower half of the modes. The modes have Bose–Einstein statistics, and the structure is frozen at every temperature. Anharmonicity, the long free paths of sound waves, any electrons' heat and a film's interfaces are left out.", "known_error": "It usually reads low, and it failed its check on changes. For about 35 chalcogenide glasses and films at room temperature, it gave a median of about 0.75 of the measured value, and 0.6 to 1.15 for eight in ten. Most bulk selenides read about 0.7, as did Ge₂Sb₂Te₅, the best-measured film, while one laboratory's films and two Te-rich glasses mostly read high. It followed the changes among bulk Ge–Ga–Se glasses, but among like tellurides it did worse than assuming none. Other temperatures are unchecked, and many such glasses soften or crystallise below 600 K.", "at_300_k_w_per_m_k": 0.202, "along_x_y_and_z_at_300_k_w_per_m_k": [0.211, 0.207, 0.187], "by_temperature_w_per_m_k": {"100 K": 0.165, "150 K": 0.183, "200 K": 0.193, "250 K": 0.198, "300 K": 0.202, "400 K": 0.205, "500 K": 0.207, "600 K": 0.208}}, "run_times": ["r²SCAN+rVV10 relaxation, perturbation theory and Allen–Feldman sums in our DFT code (100 atoms): 585 s on 16 vCPUs (AMD EPYC)."]}